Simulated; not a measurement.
{"material": "AlN with Zn on 12.5% of the cation sites and W on 4.17% of the cation sites, stress-free", "series": ["AlN with 3n Zn on cation sites and n W on cation sites, in a cell of 48 formula units, stress-free: the number n changes"], "method": "Plane-wave PAW DFT in our DFT code, with static nuclei, in a neutral periodic cell of 48 formula units, Al40Zn6W2N48. Structures were searched with the learned potential PET-MAD, which also proposed the steps, and relaxed on r²SCAN+rVV10's forces at the k-point (¼, ¼, ¼). Values in r²SCAN, PBEsol and LDA are each relaxed again in that functional, on its own lattice, and HSE06's are single points on the r²SCAN+rVV10 structures. Energies, gaps and charges are taken on four k-points that include Γ, after a search for lower electronic states, which also tries spin in the main method, and in the others if the gap is narrow. A gap is between the last filled and the first empty level there, a defect's included. The smooth cutoff is centred at 570 eV, or 510 eV in HSE06. The cell's size and c/a are free, and it keeps its hexagonal or cubic shape. The cations are in one fixed quasi-random arrangement. Coordinations are Hoppe's effective ones, with their weighted bond lengths. The layered structure is the wurtzite's own cell, relaxed with each column's mean buckling held at zero, so it needn't be a minimum. Rock salt and zinc blende have a quasi-random arrangement of their own. Two cells' levels are lined up by the mean electrostatic potential at their N atoms. There is no vibrational, surface or interface energy.", "known_errors": ["The checks against measurements give mean differences, for r²SCAN+rVV10 unless another method is named. Our marks were set beforehand. A value's is in brackets, and changes between compositions or stresses have to be within 50% of their size, with 80% going the right way.", "The lattice constant a, against AlScN and GaScN films: 0.8% off on 13 values (mark 1%); the changes are 31% off; 9 of 9 go the right way. This met our marks.", "The ratio c/a, against AlScN, AlBN, GaScN and ZnMgO films: 0.9% off on 20 values (mark 1.5%); the changes are 33% off; 12 of 12 go the right way. This met our marks.", "The HSE06 gap, against AlScN, AlBN, AlYN and ZnMgO films: 12% off on 13 values (mark 10%); the changes are 39% off; 7 of 8 go the right way. This missed our marks.", "The dopant's share past which rock salt is lower than wurtzite, against where it first appears in films: 33% off on 4 values (mark 25%). This missed our marks. It's 49% against 35 to 40% in AlScN, 37% against 58% in ZnMgO, and 19% against 30% in AlCrN.", "Other dopants weren't checked, nor the effects of vacancies or strain.", "VASP's r²SCAN+rVV10 differs by 1% on 7 energies (of 339 meV per formula unit on average).", "In undoped crystals, on 33 energies (of 350 meV per formula unit on average), the differences from the RPA are 3% for r²SCAN+rVV10, 5% for r²SCAN, 9% for PBEsol, 6% for LDA and 4% for HSE06.", "A doped cell's stress-free phases are searched twice, the second time harder. So a lower form may remain.", "Another quasi-random arrangement of the dopants changed 36 energies between phases by 5% on average, and 27 meV per formula unit at most."], "energy_over_the_wurtzite_phase_meV_per_formula_unit": {"layered hexagonal (held flat)": {"r²SCAN+rVV10": 189.4, "r²SCAN": 199.7, "PBEsol": 158.8, "LDA": 156.4, "HSE06": 188.0, "methods_agree_on_the_sign": "yes"}, "rock salt": {"r²SCAN+rVV10": 297.5, "r²SCAN": 341.7, "PBEsol": 217.5, "LDA": 205.4, "HSE06": 296.8, "methods_agree_on_the_sign": "yes"}, "zinc blende": {"r²SCAN+rVV10": 27.3, "r²SCAN": 27.5, "PBEsol": 23.3, "LDA": 23.3, "HSE06": 32.7, "methods_agree_on_the_sign": "yes"}}, "lowest_of_these": {"r²SCAN+rVV10": "wurtzite", "r²SCAN": "wurtzite", "PBEsol": "wurtzite", "LDA": "wurtzite", "HSE06": "wurtzite"}, "changes": {"from": "AlN, stress-free", "the layered hexagonal (held flat) phase's energy over the wurtzite phase's, in meV per formula unit": {"r²SCAN+rVV10": -28.0, "r²SCAN": -27.7, "PBEsol": -25.9, "LDA": -24.8, "HSE06": -27.9, "methods_agree_on_the_sign": "yes"}, "the rock salt phase's energy over the wurtzite phase's, in meV per formula unit": {"r²SCAN+rVV10": -3.4, "r²SCAN": -0.5, "PBEsol": 8.8, "LDA": 11.4, "HSE06": 6.4, "methods_agree_on_the_sign": "no"}, "the zinc blende phase's energy over the wurtzite phase's, in meV per formula unit": {"r²SCAN+rVV10": -20.6, "r²SCAN": -20.8, "PBEsol": -21.2, "LDA": -21.8, "HSE06": -19.6, "methods_agree_on_the_sign": "yes"}, "the wurtzite phase's gap, in eV": {"r²SCAN+rVV10": -3.76, "r²SCAN": -3.75, "PBEsol": -3.18, "LDA": -3.55, "HSE06": -3.62, "methods_agree_on_the_sign": "yes"}, "the wurtzite phase's last filled and first empty levels, in eV": {"HSE06": [1.45, -2.16]}}, "phases": {"wurtzite": {"search": "PET-MAD relaxed 51 starts, of which 51 kept this phase, and r²SCAN+rVV10 refined 2.", "r²SCAN+rVV10": {"a_A": 3.141, "c_A": 5.013, "c_over_a": 1.596, "mean_u": 0.3828, "least_and_most_buckling_of_a_column_A": [0.49, 0.67], "volume_per_cation_site_A3": 21.42, "by_element": {"Al": {"coordination": 3.9, "bond_A": 1.886, "bader_charge_e": 2.5}, "Zn": {"coordination": 3.9, "bond_A": 2.021, "bader_charge_e": 1.1}, "W": {"coordination": 3.9, "bond_A": 1.871, "bader_charge_e": 2.5}, "N": {"coordination": 3.9, "bond_A": 1.899, "bader_charge_e": -2.32}}}, "r²SCAN": {"a_A": 3.146, "c_A": 5.022}, "PBEsol": {"a_A": 3.149, "c_A": 5.02}, "LDA": {"a_A": 3.123, "c_A": 4.978}, "gap_eV": {"r²SCAN+rVV10": 1.13, "r²SCAN": 1.15, "PBEsol": 0.93, "LDA": 0.87, "HSE06": 2.01}}, "layered hexagonal (held flat)": {"r²SCAN+rVV10": {"a_A": 3.313, "c_A": 4.241, "c_over_a": 1.28, "mean_u": 0.5, "least_and_most_buckling_of_a_column_A": [0.0, 0.0], "volume_per_cation_site_A3": 20.16, "by_element": {"Al": {"coordination": 4.4, "bond_A": 1.94, "bader_charge_e": 2.52}, "Zn": {"coordination": 4.5, "bond_A": 2.06, "bader_charge_e": 1.15}, "W": {"coordination": 4.4, "bond_A": 1.924, "bader_charge_e": 2.54}, "N": {"coordination": 4.4, "bond_A": 1.951, "bader_charge_e": -2.35}}}, "r²SCAN": {"a_A": 3.316, "c_A": 4.251}, "PBEsol": {"a_A": 3.322, "c_A": 4.247}, "LDA": {"a_A": 3.296, "c_A": 4.206}, "gap_eV": {"r²SCAN+rVV10": 0.42, "r²SCAN": 0.45, "PBEsol": 0.26, "LDA": 0.19, "HSE06": 1.25}, "last_filled_and_first_empty_levels'_shifts_from_the_wurtzite_phase_eV": {"HSE06": [0.7, -0.06]}}, "rock salt": {"search": "PET-MAD relaxed 51 starts, of which 51 kept this phase, and r²SCAN+rVV10 refined 2.", "r²SCAN+rVV10": {"a_A": 4.093, "volume_per_cation_site_A3": 17.14, "by_element": {"Al": {"coordination": 5.9, "bond_A": 2.028, "bader_charge_e": 2.54}, "Zn": {"coordination": 5.8, "bond_A": 2.127, "bader_charge_e": 1.22}, "W": {"coordination": 5.6, "bond_A": 1.997, "bader_charge_e": 2.66}, "N": {"coordination": 5.8, "bond_A": 2.037, "bader_charge_e": -2.38}}}, "r²SCAN": {"a_A": 4.098}, "PBEsol": {"a_A": 4.101}, "LDA": {"a_A": 4.066}, "gap_eV": {"r²SCAN+rVV10": 1.24, "r²SCAN": 1.28, "PBEsol": 0.97, "LDA": 0.92, "HSE06": 2.0}, "last_filled_and_first_empty_levels'_shifts_from_the_wurtzite_phase_eV": {"HSE06": [-0.13, -0.14]}}, "zinc blende": {"search": "PET-MAD relaxed 51 starts, of which 51 kept this phase, and r²SCAN+rVV10 refined 2.", "r²SCAN+rVV10": {"a_A": 4.412, "volume_per_cation_site_A3": 21.47, "by_element": {"Al": {"coordination": 3.9, "bond_A": 1.889, "bader_charge_e": 2.49}, "Zn": {"coordination": 3.7, "bond_A": 2.002, "bader_charge_e": 1.07}, "W": {"coordination": 3.9, "bond_A": 1.868, "bader_charge_e": 2.48}, "N": {"coordination": 3.9, "bond_A": 1.9, "bader_charge_e": -2.31}}}, "r²SCAN": {"a_A": 4.418}, "PBEsol": {"a_A": 4.421}, "LDA": {"a_A": 4.384}, "gap_eV": {"r²SCAN+rVV10": 1.03, "r²SCAN": 1.05, "PBEsol": 0.83, "LDA": 0.77, "HSE06": 1.87}, "last_filled_and_first_empty_levels'_shifts_from_the_wurtzite_phase_eV": {"HSE06": [0.05, -0.08]}}}, "r²SCAN+rVV10_structure_of_the_wurtzite_phase": {"cell_A": [[9.424, 0.0, 0.0], [0.0, 10.882, 0.0], [0.0, 0.0, 10.026]], "fractional_positions": {"Al": "0.0075 0.0027 0.0047; 0.1648 0.2514 0.0031; 0.9993 0.1659 0.2526; 0.1637 0.4155 0.2514; 0.0017 0.0001 0.4991; 0.1652 0.2513 0.4982; 0.0000 0.1658 0.7495; 0.1595 0.4133 0.7515; 0.0020 0.5017 0.0013; 0.1664 0.7487 0.0043; 0.0036 0.6666 0.2498; 0.1651 0.9142 0.2520; 0.0003 0.5011 0.4988; 0.1659 0.7518 0.4995; 0.0025 0.6683 0.7494; 0.1653 0.9158 0.7496; 0.3249 0.0016 0.0026; 0.4923 0.2495 0.0081; 0.3290 0.1668 0.2529; 0.5000 0.4167 0.2523; 0.4986 0.2481 0.4889; 0.3244 0.1621 0.7522; 0.3240 0.5025 0.0077; 0.4990 0.7382 0.0054; 0.4879 0.9111 0.2559; 0.5020 0.7504 0.5013; 0.4983 0.9178 0.7393; 0.8421 0.2553 0.0052; 0.6692 0.1746 0.2542; 0.6679 0.9979 0.4974; 0.8356 0.2515 0.4995; 0.6726 0.1644 0.7423; 0.8406 0.4164 0.7476; 0.6742 0.5019 0.0044; 0.8364 0.7403 0.0051; 0.8445 0.9102 0.2544; 0.6697 0.5016 0.4897; 0.8349 0.7473 0.4986; 0.6688 0.6755 0.7483; 0.8372 0.9151 0.7388", "Zn": "0.3309 0.9988 0.4999; 0.3337 0.6671 0.2530; 0.3300 0.5040 0.4820; 0.3311 0.6786 0.7496; 0.8348 0.4200 0.2534; 0.6647 0.6663 0.2532", "W": "0.5002 0.4146 0.7444; 0.6675 0.9994 0.9976", "N": "0.9993 0.0016 0.1905; 0.1633 0.2472 0.1901; 0.9983 0.1657 0.4428; 0.1546 0.4117 0.4390; 0.9991 0.0021 0.6918; 0.1649 0.2490 0.6916; 0.9997 0.1661 0.9397; 0.1655 0.4147 0.9390; 0.0097 0.5047 0.1854; 0.1575 0.7562 0.1875; 0.9994 0.6655 0.4406; 0.1553 0.9143 0.4372; 0.0019 0.5016 0.6921; 0.1548 0.7568 0.6880; 0.0003 0.6663 0.9380; 0.1649 0.9167 0.9410; 0.3314 0.0022 0.1901; 0.5004 0.2454 0.1922; 0.3316 0.1766 0.4388; 0.5117 0.4110 0.4431; 0.3325 0.0000 0.7062; 0.4996 0.2452 0.6918; 0.3326 0.1681 0.9424; 0.5003 0.4129 0.9340; 0.3330 0.4840 0.1897; 0.5022 0.7618 0.1824; 0.3343 0.6787 0.4530; 0.5115 0.9149 0.4385; 0.3357 0.4871 0.7023; 0.5110 0.7575 0.6915; 0.3321 0.6642 0.9501; 0.5031 0.9201 0.9408; 0.6678 0.0015 0.1822; 0.8339 0.2384 0.1875; 0.6685 0.1647 0.4426; 0.8340 0.4163 0.4583; 0.6688 0.0011 0.6932; 0.8330 0.2499 0.6931; 0.6648 0.1665 0.9395; 0.8345 0.4161 0.9371; 0.6562 0.4927 0.1830; 0.8434 0.7544 0.1873; 0.6687 0.6661 0.4561; 0.8338 0.9169 0.4423; 0.6657 0.5021 0.6950; 0.8362 0.7509 0.6917; 0.6689 0.6656 0.9377; 0.8323 0.9175 0.9393"}}, "run_times": ["one phase's search with PET-MAD, and its r²SCAN+rVV10 relaxations in our DFT code, 6 runs (96 atoms): 146 to 212 s each on 8 vCPUs (AMD EPYC, AMD EPYC 9755, Intel Xeon, Intel Xeon Platinum 8488C).", "one route's r²SCAN+rVV10 relaxations and elastic bands in our DFT code, with starts and steps from PET-MAD (96 atoms): 656 s on 8 vCPUs (AMD EPYC 9755).", "r²SCAN+rVV10 single points in our DFT code, with a search for lower electronic states and Bader charges (96 atoms): 766 s on 8 vCPUs (AMD EPYC 9755).", "the phases, bands and saddle relaxed again in r²SCAN, in our DFT code, with steps from PET-MAD (96 atoms): 480 s on 8 vCPUs (AMD EPYC 9755).", "r²SCAN single points in our DFT code, with a search for lower electronic states (96 atoms): 768 s on 8 vCPUs (AMD EPYC 9755).", "the phases, bands and saddle relaxed again in PBEsol, in our DFT code, with steps from PET-MAD (96 atoms): 352 s on 8 vCPUs (AMD EPYC 9755).", "PBEsol single points in our DFT code, with a search for lower electronic states (96 atoms): 197 s on 8 vCPUs (AMD EPYC 9755).", "the phases, bands and saddle relaxed again in LDA, in our DFT code, with steps from PET-MAD (96 atoms): 401 s on 8 vCPUs (AMD EPYC 9755).", "LDA single points in our DFT code, with a search for lower electronic states (96 atoms): 198 s on 8 vCPUs (AMD EPYC 9755).", "HSE06 single points in our DFT code, with a search for lower electronic states (96 atoms): 114 s on one H100."]}